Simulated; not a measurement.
{"formula": "Li2ZnSnSe4", "space_group": "Pc", "property": "relaxed structure and ground state", "method": {"name": "SCAN", "program": "VASP 6.6.1", "in_general": "The crystal is relaxed with density functional theory in VASP, a plane-wave PAW code, using SCAN, a meta-GGA functional, with spin. DFT starts from a learned potential's guess (PET-MAD or PET-OMat) where that lies near the starting structure, and from the starting structure too where the guess goes far. A few collinear magnetic orders are tried wherever a moment survives, and the relaxation keeps the starting symmetry unless such an order lowers it. All this is at 0 K, for perfectly ordered crystals, without zero-point energy, spin–orbit coupling, a Hubbard U or long-range dispersion forces. VASP gives the energies, forces and stresses, and our own optimiser moves the atoms and the cell, with the stress corrected for the finite cutoff."}, "structure": {"cell": {"a": 6.72, "b": 7.048, "c": 10.701, "beta": 128.86}, "sites": [["Li", "2a", 0, 0.1593, 0], ["Li", "2a", 0.2534, 0.3364, 0.7552], ["Zn", "2a", 0.7476, 0.3254, 0.2506], ["Sn", "2a", 0.4996, 0.172, 0.5028], ["Se", "2a", 0.1164, 0.1823, 0.4984], ["Se", "2a", 0.3818, 0.3275, 0.2506], ["Se", "2a", 0.6278, 0.1688, 0.0078], ["Se", "2a", 0.8705, 0.3452, 0.7517]], "relaxed_in": "SCAN", "starting_structure": "a measured one from the Crystallography Open Database", "before_relaxation": {"space_group": "Pc", "cell": {"a": 6.685, "b": 7.03, "c": 10.671, "beta": 128.74}, "sites": [["Li", "2a", 0, 0.159, 0], ["Li", "2a", 0.262, 0.3307, 0.766], ["Zn", "2a", 0.7396, 0.3249, 0.248], ["Sn", "2a", 0.4905, 0.1733, 0.4991], ["Se", "2a", 0.1115, 0.1819, 0.4969], ["Se", "2a", 0.3713, 0.329, 0.2493], ["Se", "2a", 0.6181, 0.165, 0.0036], ["Se", "2a", 0.8616, 0.343, 0.7473]]}}, "values": {"volume_Å3_per_atom": 24.67, "density_g_per_cm3": 4.32, "formation_energy_eV_per_atom": -0.903, "band_gap_eV": 1.97, "least_direct_gap_eV": 1.97, "magnetic_order": "none"}, "measured": ["Measured at an unlisted temperature: a = 6.685 Å, b = 7.030 Å, c = 10.671 Å and β = 128.74° (Zhang et al., Dalton Transactions, 2015; COD 7035178). The relaxed volume is 0.9% larger. In the measured cell, the relaxed fractional coordinates put every atom within 0.11 Å of its measured place."], "notes_on_the_results": {"notes": ["Relaxed Li₂ZnSnSe₄: space group Pc, 16 atoms in the primitive cell, 24.67 Å³ per atom, 4.32 g/cm³", "Neighbours: Li1 and Li2 have 4 Se at 2.53 to 2.58 Å [LiSe₄ tetrahedron, angles 106 to 113°]. Zn has 4 Se (1 at 2.44, 1 at 2.45 and 2 at 2.46 Å) [ZnSe₄ tetrahedron, angles 106 to 114°]. Sn has 4 Se (3 at 2.54 and 1 at 2.55 Å) [SnSe₄ tetrahedron]. Se1, Se2, Se3 and Se4 have 1 Zn at 2.44 to 2.46 Å, 2 Li at 2.53 to 2.58 Å and 1 Sn at 2.54 to 2.55 Å. The shortest Li–Zn distance is 4.00 Å.", "Formation energy: −0.903 eV per atom, from bcc Li (space group Im-3m), hcp Zn (space group P6_3/mmc), grey Sn (space group Fd-3m) and trigonal Se (space group P3_121).", "Magnetism: no moments survive from a start with parallel spins.", "Band gap (SCAN): 1.97 eV, direct, at Γ."]}, "run_times": {"this_calculation": ["VASP, SCAN single point (16 atoms, 12 k-points, spin-polarised, light settings): 8.0 min on 4 vCPUs (Intel Xeon).", "VASP, SCAN single point (16 atoms, 54 k-points): 4.3 min on 16 vCPUs (AMD EPYC).", "The learned potential PET-OMat, finite-difference Hessian to precondition DFT's relaxation (16 atoms): 11 s on 4 vCPUs (Intel Xeon).", "VASP, SCAN relaxation (16 atoms, 12 k-points, 5 steps): 9.0 min on 16 vCPUs (AMD EPYC).", "VASP, SCAN single point with band energies (16 atoms, 36 k-points, bands at 96 k-points): 12 min on 16 vCPUs (AMD EPYC).", "Together these used 7.4 vCPU-hours."]}}